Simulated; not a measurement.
{"formula": "HfZrAu2", "space_group": "P4mm", "property": "vacancy", "of": {"defect": "Zr vacancy", "ends_as": "Au on Zr's site beside a vacancy of Au", "charge": 0}, "method": {"name": "r²SCAN supercell, relaxed in a fixed cell", "program": "dft", "known_error": "In 25 pure metals the vacancy's energy was 0.3 eV from the measured one on average and up to 1.1 eV off; no alloy or metallic compound was checked, and of magnetic compounds only two oxides, whose O vacancies were 0.3 and 0.9 eV too high."}, "notes": ["It is in a supercell of 48 atoms that repeats every 10.1 Å.", "In the compound the chemical potential of Zr is at most its element's, and wherever it is lower, the vacancy costs less by as much.", "The values leave out spin–orbit coupling."], "values": {"formation_energy_with_its_atom_put_in_its_element_eV": 3.22, "the_same_with_no_atom_moved_eV": 3.98, "element_as": "ω-Zr (space group P6/mmm, lower in r²SCAN than its usual form)", "change_of_net_moment_muB": 0.0}, "structure": {"cell": {"a": 3.516, "c": 6.343}, "sites": [["Hf", "1a", 0, 0, 0], ["Zr", "1b", 0.5, 0.5, 0.2998], ["Au", "1a", 0, 0, 0.5259], ["Au", "1b", 0.5, 0.5, 0.781]], "relaxed_in": "r²SCAN", "starting_structure": "a calculated one from the Open Quantum Materials Database"}, "ground_state": {"method": "r²SCAN", "program": "dft", "energy_above_hull_meV_per_atom": 1, "magnetic_order": "none"}, "notes_on_the_results": {"notes": ["Relaxing moves the nearest atoms: 6 Au by between 2.37 Å inwards and 0.11 Å outwards; 4 Hf by 0.04 Å outwards on average. That counts only the distance from the site, and the whole move is up to 3.02 Å. One Au atom moves into the empty site and leaves its own, so the defect is an antisite beside a vacancy of Au. The distances that shorten by 0.4 Å or more, to under 3.6 Å, are 1 Au–Hf from 3.34 to 2.82 Å, 2 Au–Hf from 4.85 to 2.88 Å, 1 Au–Hf from 5.99 to 3.02 Å, 1 Au–Au from 5.34 to 2.93 Å, 2 Au–Au from 3.52 to 3.06 Å and 1 Au–Au from 4.97 to 3.15 Å.", "A learned potential (PET-OMat) gave DFT its first guess. It also pushed the atoms around this vacancy to look for other minima, and the lowest that it reached in that way led DFT to the form that counts. Such a search can miss a still lower one. Also relaxed: the same site from its first guess, 0.26 eV higher (its largest move is Au's 0.31 Å). That comparison is only on the relaxation's coarser k-points."]}, "run_times": {"this_property": ["The learned potential PET-OMat, relaxations of a supercell with a vacancy (47 atoms, 1 defect position): 32 s on 16 vCPUs (AMD EPYC).", "r²SCAN relaxation in a fixed cell, 6 runs (18 k-points): from 40 s (47 atoms, 5 steps) to 1.8 min (47 atoms, spin-polarised, 4 steps) on 16 vCPUs (AMD EPYC), summing to 7.2 min.", "r²SCAN single point, 12 runs (47 atoms): from 28 s (18 k-points) to 4.5 min (18 k-points, spin-polarised) on 16 vCPUs, summing to 28 min.", "r²SCAN single point, 2 runs (4 atoms): 8 s (216 k-points) and 14 s (1,728 k-points) on 4 vCPUs (AMD EPYC).", "Together these used 9.5 vCPU-hours.", "Its runs, timed or not, include those on the perfect crystal, but not any shared ones behind its element's energy."]}}